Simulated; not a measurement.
{"subject": "A step of wet etching: the Ge–Se bond of GeH₂(OH)–SeGeH₃, attacked in water by H₂O₂, as an oxidant, with 3 further water molecules", "context": "The cluster is a free molecule that stands for one site of GeSe, with no lattice to hold it. The etchant is met in peroxide baths. Clusters and etchants are crossed systematically, so this needn't be a workable etch, and one step's rate isn't a film's etch rate.", "cluster_smiles": "[OH][GeH2:1][Se:2][GeH3]", "etchant_smiles": "[OH:3][OH:4]", "numbered_atoms": "1 is the centre, 2 leaves it, and 3 or an atom like it attacks, and parts from 4. Protons on N, O, S and halogens are free to move, so the names are of the starting forms.", "total_charge": 0, "method": {"search": "A learned potential (OrbMol-v2), with a correction for the solvent that we fitted to DFT, searched at random for the complexes, intermediates and saddles, with protons passing directly or by way of the other molecules. It kept only paths on which the named etchant breaks the named bond, though a water may bind the centre too, and which leave the cluster's other bonds whole. So an attack by another of the molecules, on another bond or on a capping group may be faster. Most of that search ran on a quicker network that we taught to copy the potential, which then refined the lowest. A further search sought only a 1,2-shift, in which the oxidant's O binds one end of the bond, and the other end moves on to it as the oxidant splits. All structures are closed shells, so no path by way of radicals, or of the solid's own electrons and holes, was searched.", "structures_and_vibrations": "B3LYP-D4 in PySCF, in a C-PCM continuum of water with SMD's radii (but at least 2 Å for metals), then converged the lowest candidates, followed each saddle downhill to both its ends by relaxations in short steps, and gave the vibrations, by differences of its forces. Its basis is def2-SVP on H to F, and def2-TZVP on heavier atoms without the main groups' f functions, with diffuse functions on N, chalcogens and halogens. Every structure, vibration and energy here is from DFT or beyond. ", "energies": "Final energies are single points by PySCF, in the def2-TZVPD basis with density fitting, in SMD's continuum of water at 25 °C, with SMD18's radii for Br and I and at least 2 Å for each metal. Elements past Kr have def2's scalar-relativistic core potentials, and there is no other relativity, no spin–orbit coupling and no counterpoise correction. The second continuum is C-PCM, with 1.2 times the van der Waals radii (1.32 Å for H, and at least 2.4 Å for metals) and no surface tensions. The values in a vacuum are on the same structures. There most ions with two or more negative charges don't bind their last electrons, which only the basis holds in. CCSD(T) is a composite estimate of its basis limit in a vacuum, with ωB97M-V's solvation energy added: Hartree–Fock in quadruple zeta, MP2's correlation extrapolated from triple and quadruple zeta (both by PySCF), and Psi4's DLPNO-CCSD(T) less its local MP2 in triple zeta, with its normal cut-offs, but for a tight one on pairs and looser ones on triples. The bases are jun-cc-pV(n+d)Z for H, B to F and Al to Cl, cc-pwCVnZ for the d block, and aug-cc-pwCVnZ less its highest diffuse shell for the heavier p block, with core potentials from Cu on. The d block's outer cores and the heavier p block's d shells are correlated, and other cores are frozen. On 14 small reactions of ours, the local approximation was 0.014 eV (0.6% of their mean size) from canonical CCSD(T) on average, and at most 0.04 eV (3%), and bound every complex a little too weakly.", "charges_and_bond_orders": "Charges, Wiberg's bond orders (both in intrinsic atomic orbitals) and frontier levels are ωB97M-V's in SMD. Atoms are numbered by their lines in that point's own structure, and angles are in degrees.", "free_energies": "A free energy adds to each method's energy the zero-point and thermal terms of a rigid rotor and harmonic oscillator, with Grimme's free-rotor entropy for soft modes, at 1 mol/L. Each state is the lowest arrangement that was found for it, with no symmetry number or entropy of conformers, so values are for one bond. Changes of conformer and of hydrogen bonds, the moves of protons away from an intermediate's centre or within the reactants' and products' complexes, and a metal's uptake of water are all taken to be fast.", "barriers_and_rates": "The barrier is the largest rise in free energy along the path, from the separate reactants, their complex, or any intermediate that is reached before that rise's top. B3LYP-D4, with estimated thermal terms, judges which minima off the path are so reached. But where such a minimum seemed deep enough to raise the barrier, and its way in lay within about 30 kJ/mol of that top, ωB97M-V at 25 °C settles it for all methods. Every method's barrier is along the path that is lowest by ωB97M-V, which needn't be its own lowest. Rates are Eyring's, with no tunnelling or recrossing. The continuum is that of pure water at 25 °C at every temperature, which is a rough stand-in for a hot or concentrated bath, and its own entropy is counted in the energy. Bringing molecules together costs a gas's entropy here, so a barrier from the separate reactants probably grows too fast with temperature, by roughly 15 kJ/mol in 100 K, and these rates give no reliable activation energy."}, "known_errors": "These calculations missed their check against measurements, in every method. On 31 measured rates of molecules in water, ωB97M-V's barriers are 13 kJ/mol (17%) off on average, which is over a hundredfold in rate. It orders 49 of 53 clearly different pairs of molecules' rates rightly, but its differences are about as far off as the measured ones are large. Against 19 etch rates of Si, Ge and their compounds, each taken as one site's barrier, it's 27 kJ/mol (30%) off, and orders only 16 of 21 clear pairs rightly, so it doesn't predict selectivities. Its 22 activation energies are 30 kJ/mol (51%) too low on average. No molecule tested an oxidation, fluoride's attack on Si, or any bond of Si or Ge but Si–O, and nothing tested HfO₂, ZrO₂, a low-k film or any III–V compound but AlN. In our oxidations by peroxides, ωB97M-V is on average 14 kJ/mol (about 12% of the barrier) above CCSD(T) at 100 highest saddles whose O–O is over 1.7 Å, by up to 49, but on average level with it at 292 shorter ones. So a barrier with a long O–O is probably too high, and its choice between two mechanisms with unlike O–O lengths is unreliable. The products' complex is the lowest oxidised form that was found, which may lie further steps beyond the last saddle. In our own tests, three new searches in place of the one, with an earlier and less thorough way of following them up, moved 102 barriers by 4 kJ/mol (6%) on average, 13 of them by over 10, and by at most 26. Converging and vibrating the structures again in a triple-zeta basis on every atom moved 21 smaller cases' barriers by 1.2 kJ/mol (1.4%) on average, and by at most 4. The forces leave out the grid's response. Adding it, on a finer grid, moved 34 structures' free energies by 0.3 kJ/mol on average (0.4% of a typical barrier), and by at most 3.", "separate_reactants": {"about": "The zero of every level is the cluster alone at 1 mol/L, and the etchant together with its waters at 1 mol/L, each in the continuum.", "cluster": {"centre": "Ge2", "centre's_charge": 0.85, "centre's_neighbours": [{"atoms": "Ge2–Se3", "group": "Se(Ge), which leaves", "length_ang": 2.374, "bond_order": 0.98, "charge": -0.39}, {"atoms": "Ge2–O1", "group": "OH", "length_ang": 1.82, "bond_order": 0.74, "charge": -0.89, "hydrogen_bonds_accepted": 0, "angle_from_the_leaving_atom": 110}, {"atoms": "Ge2–H6", "group": "H", "length_ang": 1.532, "bond_order": 0.93, "charge": -0.09, "angle_from_the_leaving_atom": 112}, {"atoms": "Ge2–H7", "group": "H", "length_ang": 1.536, "bond_order": 0.92, "charge": -0.09, "angle_from_the_leaving_atom": 107}], "highest_filled_eV": -8.962, "lowest_empty_eV": 0.893}, "etchant_with_its_waters": {"molecules": "H₂O₂ + 3 H₂O", "highest_filled_eV": -10.452}}, "mechanism": "oxidation in several steps", "lowest_path_found": [{"point": "the reactants' complex", "molecules": "Ge₂SeH₆O + H₂O₂ + 3 H₂O", "free_energy_at_25_C_kJ_per_mol": {"ωB97M-V": 22.9, "PBE0-D3(BJ)": 15.4, "r²SCAN-D4": 16.6, "LC-ωPBE-D3(BJ)": 21.3, "ωB97M-V in C-PCM": 27.2}, "energy_without_thermal_terms_by_ωB97M-V_kJ_per_mol": -36.1, "centre": "Ge2", "centre's_charge": 0.85, "centre's_neighbours": [{"atoms": "Ge2–Se3", "group": "Se(Ge), which leaves", "length_ang": 2.383, "bond_order": 0.95, "charge": -0.36}, {"atoms": "Ge2–O1", "group": "OH", "length_ang": 1.811, "bond_order": 0.75, "charge": -0.85, "hydrogen_bonds_accepted": 1, "angle_from_the_leaving_atom": 112}, {"atoms": "Ge2–H11", "group": "H", "length_ang": 1.535, "bond_order": 0.91, "charge": -0.1, "angle_from_the_leaving_atom": 109}, {"atoms": "Ge2–H12", "group": "H", "length_ang": 1.531, "bond_order": 0.94, "charge": -0.07, "angle_from_the_leaving_atom": 107}]}, {"point": "saddle 1", "what": "Between the two ends of its descents, Se3–O5 forms, O5–O6 breaks, H10 moves from O1 to O8 and H20 moves from O8 to O6.", "unstable_mode_per_cm": "452i", "that_mode_mostly_changes": ["O5–O6", "Se3–O5"], "free_energy_at_25_C_kJ_per_mol": {"ωB97M-V": 143.0, "PBE0-D3(BJ)": 114.1, "r²SCAN-D4": 71.6, "LC-ωPBE-D3(BJ)": 168.0, "ωB97M-V in C-PCM": 142.2}, "energy_without_thermal_terms_by_ωB97M-V_kJ_per_mol": 92.5, "centre": "Ge2", "centre's_charge": 0.88, "centre's_neighbours": [{"atoms": "Ge2–Se3", "group": "Se(Ge)(O), which leaves", "length_ang": 2.414, "bond_order": 0.88, "charge": -0.15}, {"atoms": "Ge2–O1", "group": "OH", "length_ang": 1.802, "bond_order": 0.78, "charge": -0.85, "hydrogen_bonds_accepted": 1, "angle_from_the_leaving_atom": 106}, {"atoms": "Ge2–H11", "group": "H", "length_ang": 1.533, "bond_order": 0.92, "charge": -0.09, "angle_from_the_leaving_atom": 108}, {"atoms": "Ge2–H12", "group": "H", "length_ang": 1.53, "bond_order": 0.93, "charge": -0.08, "angle_from_the_leaving_atom": 109}], "other_changing_bonds": [{"atoms": "Se3–O5", "length_ang": 2.365, "bond_order": 0.36}, {"atoms": "O5–O6", "length_ang": 1.821, "bond_order": 0.63}]}, {"point": "intermediate 1", "what": "an intermediate with the bond whole, after the oxidant has split", "molecules": "Ge₂SeH₆O₂ + 4 H₂O", "free_energy_at_25_C_kJ_per_mol": {"ωB97M-V": -77.0, "PBE0-D3(BJ)": -85.3, "r²SCAN-D4": -93.7, "LC-ωPBE-D3(BJ)": -77.5, "ωB97M-V in C-PCM": -53.6}, "energy_without_thermal_terms_by_ωB97M-V_kJ_per_mol": -127.4, "centre": "Ge2", "centre's_charge": 0.9, "centre's_neighbours": [{"atoms": "Ge2–Se3", "group": "Se(Ge)(O), which leaves", "length_ang": 2.539, "bond_order": 0.69, "charge": 0.52}, {"atoms": "Ge2–O1", "group": "O", "length_ang": 1.735, "bond_order": 0.99, "charge": -0.95, "hydrogen_bonds_accepted": 3, "angle_from_the_leaving_atom": 109}, {"atoms": "Ge2–H11", "group": "H", "length_ang": 1.538, "bond_order": 0.91, "charge": -0.09, "angle_from_the_leaving_atom": 99}, {"atoms": "Ge2–H12", "group": "H", "length_ang": 1.537, "bond_order": 0.91, "charge": -0.09, "angle_from_the_leaving_atom": 100}]}, {"point": "saddle 2", "what": "Between the two ends of its descents, H17 moves from O5 to O9 and H22 moves from O9 to O1.", "unstable_mode_per_cm": "529i", "that_mode_mostly_changes": ["O5–H17", "O9–H17", "O1–H22"], "free_energy_at_25_C_kJ_per_mol": {"ωB97M-V": -59.1, "PBE0-D3(BJ)": -76.3, "r²SCAN-D4": -90.6, "LC-ωPBE-D3(BJ)": -62.9, "ωB97M-V in C-PCM": -36.7}, "energy_without_thermal_terms_by_ωB97M-V_kJ_per_mol": -109.6, "centre": "Ge2", "centre's_charge": 0.87, "centre's_neighbours": [{"atoms": "Ge2–Se3", "group": "Se(Ge)(O), which leaves", "length_ang": 2.524, "bond_order": 0.73, "charge": 0.53}, {"atoms": "Ge2–O1", "group": "O", "length_ang": 1.747, "bond_order": 0.96, "charge": -0.98, "hydrogen_bonds_accepted": 2, "angle_from_the_leaving_atom": 107}, {"atoms": "Ge2–H11", "group": "H", "length_ang": 1.539, "bond_order": 0.91, "charge": -0.09, "angle_from_the_leaving_atom": 102}, {"atoms": "Ge2–H12", "group": "H", "length_ang": 1.538, "bond_order": 0.91, "charge": -0.1, "angle_from_the_leaving_atom": 103}], "other_changing_bonds": [{"atoms": "O1–H22", "length_ang": 1.418, "bond_order": 0.27}, {"atoms": "O5–H17", "length_ang": 1.304, "bond_order": 0.35}, {"atoms": "O9–H17", "length_ang": 1.134, "bond_order": 0.5}, {"atoms": "O9–H22", "length_ang": 1.074, "bond_order": 0.58}]}, {"point": "intermediate 2", "what": "an intermediate with the bond whole, after the oxidant has split", "molecules": "Ge₂SeH₆O₂ + 4 H₂O", "free_energy_at_25_C_kJ_per_mol": {"ωB97M-V": -93.7, "PBE0-D3(BJ)": -105.4, "r²SCAN-D4": -113.8, "LC-ωPBE-D3(BJ)": -94.4, "ωB97M-V in C-PCM": -68.4}, "energy_without_thermal_terms_by_ωB97M-V_kJ_per_mol": -154.6, "centre": "Ge2", "centre's_charge": 0.86, "centre's_neighbours": [{"atoms": "Ge2–Se3", "group": "Se(Ge)(O), which leaves", "length_ang": 2.477, "bond_order": 0.8, "charge": 0.58}, {"atoms": "Ge2–O1", "group": "OH", "length_ang": 1.797, "bond_order": 0.8, "charge": -0.84, "hydrogen_bonds_accepted": 1, "angle_from_the_leaving_atom": 105}, {"atoms": "Ge2–H11", "group": "H", "length_ang": 1.53, "bond_order": 0.94, "charge": -0.06, "angle_from_the_leaving_atom": 106}, {"atoms": "Ge2–H12", "group": "H", "length_ang": 1.531, "bond_order": 0.92, "charge": -0.07, "angle_from_the_leaving_atom": 109}]}, {"point": "saddle 3", "what": "Between the two ends of its descents, Ge2–O9 forms, Ge2–Se3 breaks and H16 moves from O9 to O5.", "unstable_mode_per_cm": "730i", "that_mode_mostly_changes": ["O9–H16", "O5–H16"], "free_energy_at_25_C_kJ_per_mol": {"ωB97M-V": -77.0, "PBE0-D3(BJ)": -85.1, "r²SCAN-D4": -96.8, "LC-ωPBE-D3(BJ)": -77.5, "ωB97M-V in C-PCM": -61.4}, "energy_without_thermal_terms_by_ωB97M-V_kJ_per_mol": -125.1, "centre": "Ge2", "centre's_charge": 0.92, "centre's_neighbours": [{"atoms": "Ge2–Se3", "group": "Se(Ge)(O), which leaves", "length_ang": 2.558, "bond_order": 0.66, "charge": 0.5}, {"atoms": "Ge2–O1", "group": "OH", "length_ang": 1.908, "bond_order": 0.58, "charge": -0.94, "hydrogen_bonds_accepted": 0, "angle_from_the_leaving_atom": 86}, {"atoms": "Ge2–O9", "group": "OH", "length_ang": 2.052, "bond_order": 0.45, "charge": -0.84, "hydrogen_bonds_accepted": 1, "angle_from_the_leaving_atom": 80}, {"atoms": "Ge2–H11", "group": "H", "length_ang": 1.528, "bond_order": 0.92, "charge": -0.09, "angle_from_the_leaving_atom": 113}, {"atoms": "Ge2–H12", "group": "H", "length_ang": 1.534, "bond_order": 0.91, "charge": -0.11, "angle_from_the_leaving_atom": 120}], "other_changing_bonds": [{"atoms": "O5–H16", "length_ang": 1.161, "bond_order": 0.48}, {"atoms": "O9–H16", "length_ang": 1.271, "bond_order": 0.38}]}, {"point": "the products' complex", "molecules": "GeH₄O₂ + GeSeH₄O + 3 H₂O", "free_energy_at_25_C_kJ_per_mol": {"ωB97M-V": -173.2, "PBE0-D3(BJ)": -167.5, "r²SCAN-D4": -173.6, "LC-ωPBE-D3(BJ)": -171.7, "ωB97M-V in C-PCM": -166.6}, "energy_without_thermal_terms_by_ωB97M-V_kJ_per_mol": -229.7, "centre": "Ge2", "centre's_charge": 1.18, "centre's_neighbours": [{"atoms": "Ge2–Se3", "group": "Se(Ge)(O), which leaves", "length_ang": 4.121, "bond_order": 0, "charge": 0.2}, {"atoms": "Ge2–O1", "group": "OH", "length_ang": 1.808, "bond_order": 0.76, "charge": -0.89, "hydrogen_bonds_accepted": 0}, {"atoms": "Ge2–O9", "group": "OH", "length_ang": 1.809, "bond_order": 0.75, "charge": -0.86, "hydrogen_bonds_accepted": 1}, {"atoms": "Ge2–H11", "group": "H", "length_ang": 1.531, "bond_order": 0.91, "charge": -0.11}, {"atoms": "Ge2–H12", "group": "H", "length_ang": 1.529, "bond_order": 0.92, "charge": -0.1}]}], "barrier": {"at_25_C_kJ_per_mol": {"ωB97M-V": 143.0, "PBE0-D3(BJ)": 114.1, "r²SCAN-D4": 71.6, "LC-ωPBE-D3(BJ)": 168.0, "ωB97M-V in C-PCM": 142.2}, "range_over_the_methods_kJ_per_mol": 96.4, "that_range_as_percent_of_ωB97M-V's_barrier": 67, "by_ωB97M-V_it_runs": "from the separate reactants to saddle 1", "its_parts_by_ωB97M-V_kJ_per_mol": {"energy_in_a_vacuum": 33.3, "the_continuum": 59.3, "zero_point_energy": -2.7, "thermal_enthalpy": 0.6, "minus_T_times_entropy": 52.5}, "the_same_rise_by_the_structures'_B3LYP-D4_kJ_per_mol": 90.9}, "rates": [{"celsius": 25, "barrier_by_ωB97M-V_kJ_per_mol": 143.0, "log10_of_the_rate_per_second_with_1_mol_per_L_of_etchant": {"ωB97M-V": -12.3, "PBE0-D3(BJ)": -7.2, "r²SCAN-D4": 0.2, "LC-ωPBE-D3(BJ)": -16.6, "ωB97M-V in C-PCM": -12.1}, "log10_of_the_dilute_rate_constant_from_the_separate_reactants_by_ωB97M-V_L_per_mol_s": -12.3}, {"celsius": 80, "barrier_by_ωB97M-V_kJ_per_mol": 153.3, "log10_of_the_rate_per_second_with_1_mol_per_L_of_etchant": {"ωB97M-V": -9.8, "PBE0-D3(BJ)": -5.5, "r²SCAN-D4": 0.8, "LC-ωPBE-D3(BJ)": -13.5, "ωB97M-V in C-PCM": -9.7}}], "another_path": {"mechanism": "oxidation in several steps", "points": ["the reactants' complex", {"point": "saddle 4", "what": "Between the two ends of its descents, Se3–O5 forms, O5–O6 breaks and H23 moves from O9 to O6.", "unstable_mode_per_cm": "450i", "that_mode_mostly_changes": ["O5–O6", "Se3–O5"], "free_energy_at_25_C_kJ_per_mol": {"ωB97M-V": 148.4, "PBE0-D3(BJ)": 116.8, "r²SCAN-D4": 74.1, "LC-ωPBE-D3(BJ)": 175.0, "ωB97M-V in C-PCM": 153.3}, "energy_without_thermal_terms_by_ωB97M-V_kJ_per_mol": 91.5, "centre": "Ge2", "centre's_charge": 0.86, "centre's_neighbours": [{"atoms": "Ge2–Se3", "group": "Se(Ge)(O), which leaves", "length_ang": 2.422, "bond_order": 0.89, "charge": -0.12}, {"atoms": "Ge2–O1", "group": "OH", "length_ang": 1.801, "bond_order": 0.77, "charge": -0.86, "hydrogen_bonds_accepted": 1, "angle_from_the_leaving_atom": 109}, {"atoms": "Ge2–H11", "group": "H", "length_ang": 1.529, "bond_order": 0.94, "charge": -0.07, "angle_from_the_leaving_atom": 107}, {"atoms": "Ge2–H12", "group": "H", "length_ang": 1.534, "bond_order": 0.92, "charge": -0.09, "angle_from_the_leaving_atom": 108}], "other_changing_bonds": [{"atoms": "Se3–O5", "length_ang": 2.335, "bond_order": 0.39}, {"atoms": "O5–O6", "length_ang": 1.84, "bond_order": 0.61}]}, {"point": "intermediate 3", "what": "an intermediate with the bond whole, after the oxidant has split", "molecules": "Ge₂SeH₇O₂⁺ + OH⁻ + 3 H₂O", "free_energy_at_25_C_kJ_per_mol": {"ωB97M-V": -56.1, "PBE0-D3(BJ)": -68.1, "r²SCAN-D4": -76.5, "LC-ωPBE-D3(BJ)": -59.0, "ωB97M-V in C-PCM": -27.3}, "energy_without_thermal_terms_by_ωB97M-V_kJ_per_mol": -104.1, "centre": "Ge2", "centre's_charge": 0.91, "centre's_neighbours": [{"atoms": "Ge2–Se3", "group": "Se(Ge)(O), which leaves", "length_ang": 2.503, "bond_order": 0.74, "charge": 0.53}, {"atoms": "Ge2–O1", "group": "OH", "length_ang": 1.766, "bond_order": 0.89, "charge": -0.91, "hydrogen_bonds_accepted": 0, "angle_from_the_leaving_atom": 106}, {"atoms": "Ge2–H11", "group": "H", "length_ang": 1.529, "bond_order": 0.91, "charge": -0.08, "angle_from_the_leaving_atom": 104}, {"atoms": "Ge2–H12", "group": "H", "length_ang": 1.529, "bond_order": 0.93, "charge": -0.06, "angle_from_the_leaving_atom": 103}]}, {"point": "saddle 5", "what": "Between the two ends of its descents, H16 moves from O5 to O8 and H20 moves from O8 to O9.", "unstable_mode_per_cm": "795i", "that_mode_mostly_changes": ["O9–H20", "O8–H20", "O8–H16"], "free_energy_at_25_C_kJ_per_mol": {"ωB97M-V": -60.8, "PBE0-D3(BJ)": -76.8, "r²SCAN-D4": -89.0, "LC-ωPBE-D3(BJ)": -66.1, "ωB97M-V in C-PCM": -33.1}, "energy_without_thermal_terms_by_ωB97M-V_kJ_per_mol": -103.4, "note": "By ωB97M-V, with the thermal terms, it lies under a neighbouring minimum, and so is no barrier from that side.", "centre": "Ge2", "centre's_charge": 0.9, "centre's_neighbours": [{"atoms": "Ge2–Se3", "group": "Se(Ge)(O), which leaves", "length_ang": 2.502, "bond_order": 0.76, "charge": 0.55}, {"atoms": "Ge2–O1", "group": "OH", "length_ang": 1.773, "bond_order": 0.86, "charge": -0.9, "hydrogen_bonds_accepted": 0, "angle_from_the_leaving_atom": 109}, {"atoms": "Ge2–H11", "group": "H", "length_ang": 1.53, "bond_order": 0.92, "charge": -0.07, "angle_from_the_leaving_atom": 104}, {"atoms": "Ge2–H12", "group": "H", "length_ang": 1.528, "bond_order": 0.94, "charge": -0.06, "angle_from_the_leaving_atom": 102}], "other_changing_bonds": [{"atoms": "O5–H16", "length_ang": 1.112, "bond_order": 0.54}, {"atoms": "O8–H16", "length_ang": 1.332, "bond_order": 0.32}, {"atoms": "O8–H20", "length_ang": 1.153, "bond_order": 0.49}, {"atoms": "O9–H20", "length_ang": 1.277, "bond_order": 0.38}]}, "intermediate 2", "saddle 3", "the products' complex"], "barrier_at_25_C_kJ_per_mol": {"ωB97M-V": 148.4, "PBE0-D3(BJ)": 116.8, "r²SCAN-D4": 74.1, "LC-ωPBE-D3(BJ)": 175.0, "ωB97M-V in C-PCM": 153.3}}, "a_third_path": {"mechanism": "oxidation in several steps", "points": ["the reactants' complex", {"point": "saddle 6", "what": "Between the two ends of its descents, Ge2–O6 forms, H10 moves from O6 to O7 and H22 moves from O7 to O9.", "unstable_mode_per_cm": "590i", "that_mode_mostly_changes": ["O9–H22", "O7–H22"], "free_energy_at_25_C_kJ_per_mol": {"ωB97M-V": 85.7, "PBE0-D3(BJ)": 75.2, "r²SCAN-D4": 62.7, "LC-ωPBE-D3(BJ)": 85.7, "ωB97M-V in C-PCM": 88.1}, "energy_without_thermal_terms_by_ωB97M-V_kJ_per_mol": 33.1, "centre": "Ge2", "centre's_charge": 0.94, "centre's_neighbours": [{"atoms": "Ge2–Se3", "group": "Se(Ge), which leaves", "length_ang": 2.604, "bond_order": 0.63, "charge": -0.59}, {"atoms": "Ge2–O1", "group": "OH", "length_ang": 1.85, "bond_order": 0.67, "charge": -0.83, "hydrogen_bonds_accepted": 1, "angle_from_the_leaving_atom": 93}, {"atoms": "Ge2–O6", "group": "O(O)", "length_ang": 2.026, "bond_order": 0.41, "charge": -0.5, "hydrogen_bonds_accepted": 1, "angle_from_the_leaving_atom": 171}, {"atoms": "Ge2–H11", "group": "H", "length_ang": 1.533, "bond_order": 0.9, "charge": -0.1, "angle_from_the_leaving_atom": 96}, {"atoms": "Ge2–H12", "group": "H", "length_ang": 1.537, "bond_order": 0.88, "charge": -0.11, "angle_from_the_leaving_atom": 89}], "other_changing_bonds": [{"atoms": "O6–H10", "length_ang": 1.474, "bond_order": 0.22}, {"atoms": "O7–H10", "length_ang": 1.049, "bond_order": 0.62}, {"atoms": "O7–H22", "length_ang": 1.178, "bond_order": 0.45}, {"atoms": "O9–H22", "length_ang": 1.247, "bond_order": 0.39}]}, {"point": "intermediate 4", "what": "an adduct", "molecules": "Ge₂SeH₇O₃⁻ + H₃O⁺ + 2 H₂O", "free_energy_at_25_C_kJ_per_mol": {"ωB97M-V": 82.1, "PBE0-D3(BJ)": 74.4, "r²SCAN-D4": 64.0, "LC-ωPBE-D3(BJ)": 83.3, "ωB97M-V in C-PCM": 79.7}, "energy_without_thermal_terms_by_ωB97M-V_kJ_per_mol": 27.4, "centre": "Ge2", "centre's_charge": 0.94, "centre's_neighbours": [{"atoms": "Ge2–Se3", "group": "Se(Ge), which leaves", "length_ang": 2.612, "bond_order": 0.62, "charge": -0.61}, {"atoms": "Ge2–O1", "group": "OH", "length_ang": 1.864, "bond_order": 0.64, "charge": -0.81, "hydrogen_bonds_accepted": 1, "angle_from_the_leaving_atom": 90}, {"atoms": "Ge2–O6", "group": "O(O)", "length_ang": 1.998, "bond_order": 0.44, "charge": -0.52, "hydrogen_bonds_accepted": 1, "angle_from_the_leaving_atom": 174}, {"atoms": "Ge2–H11", "group": "H", "length_ang": 1.534, "bond_order": 0.9, "charge": -0.1, "angle_from_the_leaving_atom": 92}, {"atoms": "Ge2–H12", "group": "H", "length_ang": 1.536, "bond_order": 0.89, "charge": -0.11, "angle_from_the_leaving_atom": 93}], "imaginary_modes_counted_as_real_per_cm": ["84i"]}, {"point": "saddle 7", "what": "Between the two ends of its descents, Se3–O5 forms, Ge2–Se3 breaks, O5–O6 breaks and H17 moves from O9 to O6.", "unstable_mode_per_cm": "467i", "that_mode_mostly_changes": ["O5–O6", "Se3–O5"], "free_energy_at_25_C_kJ_per_mol": {"ωB97M-V": 149.6, "PBE0-D3(BJ)": 125.6, "r²SCAN-D4": 82.6, "LC-ωPBE-D3(BJ)": 171.6, "ωB97M-V in C-PCM": 150.1}, "energy_without_thermal_terms_by_ωB97M-V_kJ_per_mol": 90.8, "centre": "Ge2", "centre's_charge": 1.04, "centre's_neighbours": [{"atoms": "Ge2–Se3", "group": "Se(Ge), which leaves", "length_ang": 2.802, "bond_order": 0.37, "charge": -0.57}, {"atoms": "Ge2–O1", "group": "OH", "length_ang": 1.867, "bond_order": 0.64, "charge": -0.85, "hydrogen_bonds_accepted": 1, "angle_from_the_leaving_atom": 163}, {"atoms": "Ge2–O5", "group": "O(O)", "length_ang": 1.869, "bond_order": 0.62, "charge": -0.51, "hydrogen_bonds_accepted": 1, "angle_from_the_leaving_atom": 63}, {"atoms": "Ge2–H11", "group": "H", "length_ang": 1.528, "bond_order": 0.9, "charge": -0.11, "angle_from_the_leaving_atom": 87}, {"atoms": "Ge2–H12", "group": "H", "length_ang": 1.531, "bond_order": 0.91, "charge": -0.11, "angle_from_the_leaving_atom": 89}], "other_changing_bonds": [{"atoms": "Se3–O5", "length_ang": 2.58, "bond_order": 0.23}, {"atoms": "O5–O6", "length_ang": 1.712, "bond_order": 0.75}, {"atoms": "O6–H17", "length_ang": 1.469, "bond_order": 0.22}, {"atoms": "O9–H17", "length_ang": 1.051, "bond_order": 0.61}]}, "the products' complex"], "barrier_at_25_C_kJ_per_mol": {"ωB97M-V": 149.6, "PBE0-D3(BJ)": 125.6, "r²SCAN-D4": 82.6, "LC-ωPBE-D3(BJ)": 171.6, "ωB97M-V in C-PCM": 150.1}}, "net_reaction": {"about": "That bond's reaction with the neutral reagent, between separate molecules in the continuum with no explicit water, each at 1 mol/L but for water, which is pure. The path's own products may differ from these, as by taking up water. Against eight measured equilibria, ωB97M-V's net reactions are 28 kJ/mol (109%) too favourable for the four in which HF replaces a borate's OH, and 6 (47%) off on average for the rest.", "smiles": "OO + [OH][GeH2][Se][GeH3] >> O + [OH][GeH2][O][Se][GeH3]", "free_energy_at_25_C_kJ_per_mol": {"ωB97M-V": -188.1, "PBE0-D3(BJ)": -175.4, "r²SCAN-D4": -182.5, "LC-ωPBE-D3(BJ)": -184.2, "CCSD(T)": -194.6, "ωB97M-V in C-PCM": -180.1}, "energy_without_thermal_terms_by_ωB97M-V_kJ_per_mol": -202.2}, "other_saddles_or_held_points": {"about": "These are the structures' own B3LYP-D4 energies, with no thermal terms, above the reactants' complex. None is on the paths above.", "list": [{"between": ["intermediate 2", "an adduct, after the oxidant has split"], "is_a_saddle": true, "energy_kJ_per_mol": -105.6, "changing_bonds_ang": ["Ge–O 2.87"]}, {"between": ["intermediate 2", "an adduct, after the oxidant has split"], "is_a_saddle": true, "energy_kJ_per_mol": -83.7, "changing_bonds_ang": ["Ge–O 2.27", "O–H 1.18", "O–H 1.24"]}, {"between": ["the reactants' complex", "an adduct, after the oxidant has split"], "is_a_saddle": true, "energy_kJ_per_mol": 96.8, "changing_bonds_ang": ["Ge–O 4.33", "Se–O 2.34", "O–O 1.84"]}, {"between": ["the products' complex", "an intermediate with the bond broken and a new group on the centre"], "is_a_saddle": true, "energy_kJ_per_mol": 114.6, "changing_bonds_ang": ["Se–O 2.79", "O–O 1.59", "O–H 1.08", "O–H 1.39"]}]}, "starts_in_the_search": 9899, "doubts": ["Some of these results are doubtful; see the notes after them."], "series": ["GeH₂(OH) bound to a chalcogen, in which what changes is the group that leaves", "GeH₂(OH)–SeGeH₃ with each etchant"], "structures_ang": {"the separate cluster": ["O 1.783 1.287 0.735", "Ge 0.086 1.585 0.146", "Se -1.373 -0.110 0.942", "Ge -0.635 -1.873 -0.509", "H 1.839 1.343 1.703", "H 0.239 1.525 -1.377", "H -0.419 2.917 0.719", "H -1.624 -3.022 -0.267", "H 0.798 -2.283 -0.131", "H -0.694 -1.369 -1.960"], "the reactants' complex": ["O 1.284 -1.393 0.067", "Ge 2.476 -0.118 -0.417", "Se 1.524 2.063 -0.287", "Ge 0.110 1.947 -2.228", "O -0.658 1.118 2.838", "O -1.197 1.419 1.538", "O -0.859 -1.697 -1.555", "O -2.586 -0.638 0.279", "O 0.077 -1.408 2.467", "H 0.544 -1.496 -0.591", "H 2.907 -0.398 -1.864", "H 3.577 -0.195 0.644", "H 0.720 0.921 -3.195", "H 0.102 3.362 -2.824", "H -1.298 1.525 -1.782", "H -0.381 0.157 2.744", "H -0.392 1.636 1.004", "H -1.526 -1.296 -0.941", "H -0.845 -1.115 -2.330", "H -2.775 -1.324 0.937", "H -2.088 0.055 0.772", "H 0.565 -1.411 1.599", "H 0.720 -1.714 3.124"], "saddle 1": ["O -0.502 1.591 1.313", "Ge -1.689 1.347 -0.021", "Se -1.605 -1.003 -0.566", "Ge -1.930 -0.807 -2.949", "O 0.715 -0.692 -0.900", "O 2.501 -0.361 -1.036", "O -0.391 -0.466 3.086", "O 2.034 1.820 0.431", "O 1.244 -1.944 1.474", "H 0.437 1.662 0.980", "H -1.261 2.138 -1.263", "H -3.056 1.683 0.578", "H -3.391 -0.407 -3.194", "H -1.613 -2.209 -3.484", "H -0.943 0.257 -3.446", "H 0.887 -1.175 -0.045", "H 2.470 -0.130 -1.979", "H -0.452 0.329 2.497", "H 0.024 -0.147 3.902", "H 2.262 1.017 -0.123", "H 2.677 1.823 1.156", "H 0.663 -1.467 2.119", "H 0.918 -2.857 1.470"], "intermediate 1": ["O -0.577 1.181 0.590", "Ge -2.213 0.782 0.176", "Se -2.296 -1.634 -0.598", "Ge -0.639 -1.558 -2.422", "O -1.355 -2.511 0.671", "O 2.863 -0.679 -0.258", "O 0.644 -1.025 1.427", "O 1.361 1.418 -1.170", "O -0.094 2.471 2.871", "H 0.587 1.367 -0.525", "H -2.763 1.452 -1.094", "H -3.173 0.725 1.375", "H -0.953 -2.803 -3.255", "H 0.709 -1.613 -1.710", "H -0.936 -0.242 -3.145", "H -0.533 -1.968 0.928", "H 3.625 -0.340 0.235", "H 1.461 -1.052 0.879", "H 0.216 -0.156 1.168", "H 2.408 0.126 -0.617", "H 1.749 2.295 -1.036", "H -0.297 1.976 2.025", "H 0.208 1.787 3.486"], "saddle 2": ["O -1.220 0.018 1.131", "Ge -1.485 -1.569 0.448", "Se -0.445 -1.558 -1.852", "Ge -2.137 -0.148 -2.941", "O 0.888 -0.399 -1.645", "O 2.422 -1.260 0.508", "O 1.904 2.344 1.344", "O 0.983 0.089 2.558", "O 0.026 1.515 -0.414", "H 0.085 0.030 2.099", "H -2.956 -1.895 0.136", "H -0.710 -2.681 1.175", "H -3.188 -1.151 -3.428", "H -2.670 0.833 -1.893", "H -1.353 0.526 -4.070", "H 1.971 -0.854 1.277", "H 0.472 0.673 -1.029", "H 2.812 2.186 1.045", "H 1.887 -0.971 -0.268", "H 1.682 1.569 1.917", "H 0.839 -0.129 3.490", "H -0.567 0.934 0.267", "H 0.760 1.895 0.143"], "intermediate 2": ["O 0.610 -0.833 1.946", "Ge -0.752 -1.397 0.919", "Se -0.051 -0.932 -1.410", "Ge -2.270 -1.279 -2.415", "O 0.066 0.813 -1.471", "O 2.384 1.543 -0.251", "O 3.096 -1.013 0.740", "O -1.445 2.168 0.222", "O 0.705 1.864 1.958", "H 1.565 1.290 -0.755", "H -0.804 -2.921 1.040", "H -2.027 -0.603 1.215", "H -2.086 -0.741 -3.837", "H -2.524 -2.788 -2.352", "H -3.242 -0.448 -1.571", "H -0.931 1.623 -0.447", "H 2.753 0.679 0.036", "H 2.217 -1.055 1.188", "H 3.034 -1.658 0.018", "H -2.185 1.601 0.487", "H 0.619 0.163 2.029", "H 1.394 1.875 1.251", "H -0.126 2.049 1.458"], "saddle 3": ["O 1.425 -0.562 3.598", "Ge 0.918 -1.461 1.993", "Se 2.110 0.437 0.761", "Ge 0.220 2.003 0.894", "O 1.883 -0.252 -0.883", "O -2.069 0.554 -2.305", "O 0.539 1.281 -2.651", "O -2.027 -1.619 -0.641", "O 0.617 -2.070 0.058", "H 0.848 0.198 3.768", "H 1.825 -2.666 2.240", "H -0.600 -1.393 2.198", "H 0.232 2.435 2.365", "H -1.022 1.207 0.492", "H 0.570 3.134 -0.078", "H 1.252 -1.183 -0.595", "H -1.131 0.855 -2.424", "H 1.054 0.740 -1.995", "H 0.663 2.198 -2.364", "H -2.408 -2.354 -1.145", "H -2.060 -0.842 -1.255", "H -0.330 -1.927 -0.184", "H -2.510 1.287 -1.849"], "the products' complex": ["O 0.675 -0.981 2.932", "Ge 0.753 -2.464 1.901", "Se 2.318 1.168 0.745", "Ge 0.229 2.354 0.909", "O 1.926 0.059 -0.681", "O -2.032 0.990 -1.882", "O 0.558 1.221 -2.706", "O -2.114 -1.187 -0.245", "O 0.432 -1.954 0.195", "H 1.248 -0.285 2.550", "H 2.175 -3.028 1.868", "H -0.368 -3.366 2.421", "H 0.436 3.263 2.131", "H -0.892 1.333 1.133", "H 0.002 3.167 -0.375", "H 1.370 -0.701 -0.336", "H -1.097 1.090 -2.197", "H 1.089 0.795 -1.984", "H 0.740 0.695 -3.499", "H -2.627 -1.862 -0.714", "H -2.106 -0.400 -0.850", "H -0.517 -1.693 0.038", "H -2.200 1.786 -1.354"], "saddle 4": ["O 0.122 2.246 -0.613", "Ge -1.632 2.015 -0.952", "Se -2.452 0.164 0.377", "Ge -2.300 -1.536 -1.329", "O -0.627 -0.915 1.355", "O 0.761 -1.838 2.135", "O 0.753 1.429 1.953", "O 1.714 0.240 -1.486", "O 2.662 -0.430 0.984", "H 0.680 1.516 -1.000", "H -2.315 3.278 -0.425", "H -1.845 1.667 -2.430", "H -2.492 -2.850 -0.564", "H -0.910 -1.419 -1.964", "H -3.423 -1.273 -2.341", "H -0.196 -0.054 1.613", "H 0.553 -2.671 1.680", "H 0.523 1.855 1.094", "H 1.607 0.990 1.767", "H 1.157 -0.496 -1.785", "H 2.101 -0.065 -0.626", "H 3.547 -0.789 1.143", "H 2.011 -1.066 1.413"], "intermediate 3": ["O -1.397 1.044 1.902", "Ge -1.599 1.185 0.153", "Se -1.756 -1.165 -0.695", "Ge -1.870 -0.660 -3.104", "O -0.003 -1.623 -0.731", "O 2.473 1.572 0.791", "O 0.806 -2.096 1.656", "O 1.968 0.206 -1.579", "O 0.945 0.307 2.481", "H -0.425 0.757 2.175", "H -0.376 1.753 -0.569", "H -2.981 1.758 -0.164", "H -1.367 -1.966 -3.719", "H -0.944 0.540 -3.303", "H -3.355 -0.373 -3.321", "H 0.283 -1.847 0.233", "H 2.127 2.475 0.735", "H 0.138 -2.562 2.182", "H 0.873 -1.145 2.063", "H 1.244 -0.405 -1.330", "H 2.152 0.711 -0.752", "H 1.890 1.108 1.483", "H 1.172 0.429 3.414"], "saddle 5": ["O 0.192 0.700 2.354", "Ge -1.303 1.518 1.868", "Se -2.421 0.184 0.071", "Ge -1.453 -2.010 0.655", "O -1.526 0.597 -1.422", "O 2.303 -1.451 -1.107", "O -0.021 -1.443 -2.670", "O 0.515 1.907 -1.136", "O 1.914 0.678 0.422", "H 0.905 0.704 1.620", "H -1.083 2.886 1.218", "H -2.308 1.401 3.014", "H 0.063 -1.851 0.601", "H -2.022 -2.248 2.057", "H -2.035 -2.938 -0.413", "H -0.609 1.200 -1.244", "H 2.278 -2.227 -0.529", "H -0.597 -0.776 -2.242", "H 0.793 -1.455 -2.116", "H 1.210 1.364 -0.393", "H 0.285 2.757 -0.731", "H 2.726 1.170 0.614", "H 2.194 -0.664 -0.490"], "saddle 6": ["O 0.681 0.389 -0.766", "Ge -0.844 -0.635 -0.550", "Se -2.301 1.419 0.113", "Ge -2.257 2.626 -1.926", "O 1.076 -2.318 -1.984", "O 0.337 -2.271 -0.737", "O 2.001 -2.354 1.152", "O -0.008 1.020 2.859", "O 2.077 0.043 1.444", "H 1.315 -2.395 0.358", "H -1.567 -0.926 -1.870", "H -1.133 -1.248 0.830", "H -3.488 3.552 -1.980", "H -0.976 3.480 -2.040", "H -2.303 1.626 -3.100", "H 0.672 -3.080 -2.432", "H 0.441 1.329 -0.798", "H 1.596 -2.819 1.903", "H -0.596 1.302 2.131", "H 0.171 1.833 3.358", "H 1.389 0.367 2.088", "H 2.056 -1.203 1.391", "H 1.660 0.264 0.557"], "intermediate 4": ["O -1.195 -0.205 -0.052", "Ge -0.995 -0.024 -1.897", "Se -2.331 2.220 -1.835", "Ge -0.697 3.472 -0.667", "O -0.589 -2.782 -1.156", "O 0.118 -1.679 -1.781", "O 2.316 -1.404 -0.366", "O 0.668 -1.511 3.498", "O 0.935 -0.109 1.320", "H 2.952 -0.860 -0.858", "H -2.088 -0.711 -2.724", "H 0.286 0.649 -2.412", "H 0.706 2.970 -1.073", "H -0.841 4.963 -1.030", "H -0.861 3.308 0.859", "H -0.828 -2.415 -0.283", "H -1.866 0.424 0.261", "H 1.530 -1.532 -0.984", "H 0.189 -2.343 3.347", "H 0.147 -1.044 4.172", "H 1.593 -0.611 0.695", "H 0.037 -0.114 0.801", "H 0.814 -0.661 2.164"], "saddle 7": ["O -2.250 0.114 1.071", "Ge -1.445 1.187 -0.227", "Se 0.175 2.080 -2.331", "Ge 2.119 2.636 -1.102", "O -0.740 -0.126 -1.356", "O -1.499 -1.610 -0.967", "O -0.517 -1.117 2.666", "O 1.878 -0.970 -0.662", "O 0.234 -2.473 0.634", "H -2.773 -0.598 0.668", "H -0.491 1.908 0.724", "H -2.640 1.888 -0.878", "H 3.371 2.033 -1.773", "H 2.275 4.171 -1.045", "H 1.994 2.081 0.332", "H -1.415 -2.001 -1.854", "H -0.528 -2.203 -0.037", "H -1.218 -0.618 2.151", "H -0.992 -1.612 3.352", "H 1.092 -0.483 -1.004", "H 2.365 -0.325 -0.126", "H 1.024 -1.960 0.250", "H -0.018 -2.002 1.515"]}, "notes_on_the_results": {"doubts": ["The structures' own method gives a barrier 52 kJ/mol lower, so ωB97M-V's own saddle may lie elsewhere."]}, "run_times": ["search by a learned potential (OrbMol-v2) plus a model of solvation, 4 runs (11 to 23 atoms): 47 to 1,237 s each on 16 vCPUs (AMD EPYC, Intel Xeon).", "convergence of saddles, with the descents to their ends, by B3LYP-D4 in C-PCM water, in PySCF, 14 runs (23 atoms): 356 to 1,360 s each on 8 vCPUs (AMD EPYC, Intel Xeon).", "relaxation of the lowest candidates by B3LYP-D4 in C-PCM water, in PySCF, 10 runs (23 atoms): 40 to 666 s each on 8 vCPUs (AMD EPYC, Intel Xeon).", "search by a learned potential (OrbMol-v2) plus a model of solvation (23 atoms): 419 s on 32 vCPUs (AMD EPYC).", "vibrations by B3LYP-D4 in C-PCM water, in PySCF, 14 runs (11 to 23 atoms): 193 to 1,151 s each on 16 vCPUs (AMD EPYC, Intel Xeon).", "def2-TZVPD single points in PySCF, in four functionals in SMD water, and in ωB97M-V also in C-PCM and a vacuum, 22 runs (3 to 23 atoms): 18 to 1,647 s each on 4 vCPUs (AMD EPYC, Intel Xeon).", "search by a learned potential (OrbMol-v2) plus a model of solvation, 3 runs (3 to 10 atoms): 10 to 190 s each on 4 vCPUs (AMD EPYC).", "relaxation of the lowest candidates by B3LYP-D4 in C-PCM water, in PySCF, 5 runs (3 to 13 atoms): 17 to 201 s each on 4 vCPUs (AMD EPYC).", "vibrations by B3LYP-D4 in C-PCM water, in PySCF, 4 runs (3 to 13 atoms): 7 to 227 s each on 4 vCPUs (AMD EPYC, Intel Xeon)."]}